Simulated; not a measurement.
{"formula": "Cu3TaS4", "space_group": "P-43m", "property": "Raman spectrum", "method": {"name": "harmonic modes at Γ, from force constants, Born charges and Raman tensors by perturbation theory in r²SCAN, with Placzek's formula for a powder's areas at 532 nm and 300 K, off resonance", "program": "The DFT code, with our own scripts for the modes, their symmetries and their areas", "known_error": "In our tests on 40 insulators, half of 110 measured Raman lines were met within 1.4%, and nine in ten within 7%; the line of largest area was the one that is measured strongest in 8 of 10 crystals (whose spectra we took from memory), and no efficiency was set against a measured one."}, "notes": ["Strongest means of largest area. Widths aren't calculated, and a narrow line may stand taller.", "Only a few kinds of bond are examined in naming a mode's motion, so it may also stretch others.", "Polar modes are given at their transverse frequencies, with only the Raman area that is scattered within about 15 cm⁻¹ of those. Their longitudinal and oblique waves scatter at other frequencies, and are left out of the lines, the total and the shares.", "Copper's filled 3d levels lie too high in r²SCAN, which often makes the gap far too narrow, so the electrons' response may be several times too large.", "Stability away from Γ wasn't calculated.", "The values leave out spin–orbit coupling.", "The remaining notes are on the crystal's structure and ground state.", "r²SCAN puts Cu's and Ag's filled d levels too high, so such a compound's gap is typically 0.6 to 1.1 eV too narrow, and can close."], "caution": "Some of these results are doubtful; see the notes after them.", "values": {"lines_allowed_by_symmetry": 6, "strongest_line_cm-1": 420, "strongest_line_percent_of_area": 47, "strongest_line_efficiency_1e-9_per_cm_per_sr": 1300, "total_efficiency_1e-9_per_cm_per_sr": 2800, "lines": [{"frequency_cm-1": 116, "symmetry": "T2", "area_percent_of_strongest": 43, "kinetic_energy_and_motion": "Cu 70%, Ta 28%"}, {"frequency_cm-1": 181, "symmetry": "T2", "area_percent_of_strongest": 4, "kinetic_energy_and_motion": "Cu 71%, Ta 17%"}, {"frequency_cm-1": 241, "symmetry": "T2", "area_percent_of_strongest": 2, "kinetic_energy_and_motion": "S 79%, Cu 19%; stretches Cu–S"}, {"frequency_cm-1": 269, "symmetry": "E", "area_percent_of_strongest": 61, "kinetic_energy_and_motion": "S 100%; stretches Cu–S"}, {"frequency_cm-1": 413, "symmetry": "T2", "area_percent_of_strongest": "<1", "kinetic_energy_and_motion": "S 81%, Ta 17%; stretches Ta–S"}, {"frequency_cm-1": 420, "symmetry": "A1", "area_percent_of_strongest": 100, "kinetic_energy_and_motion": "S 100%; stretches Ta–S"}], "optical_modes_by_where_symmetry_allows_them": {"Raman": "A1 + E", "Raman and infrared": "4T2", "neither Raman nor infrared": "2T1"}, "mean_electronic_permittivity": 5.81}, "structure": {"cell": {"a": 5.493}, "sites": [["Cu", "3c", 0, 0.5, 0.5], ["Ta", "1b", 0.5, 0.5, 0.5], ["S", "4e", 0.2576, 0.2576, 0.2576]], "relaxed_in": "r²SCAN", "starting_structure": "a calculated one from the Materials Project"}, "ground_state": {"method": "r²SCAN", "program": "dft", "energy_above_hull_meV_per_atom": 0, "magnetic_order": "none"}, "notes_on_the_results": {"notes": ["In the vibration at 420 cm⁻¹, with the largest move of an atom taken as 0.1 Å, the first-order changes of length include +0.10 Å for Ta–S (2.31 Å long) and +0.03 Å for Cu–S (2.36 Å long).", "With a least direct gap of only 2.54 eV in r²SCAN, the Raman strengths are rough, and in our test a gap of 1.2 eV gave ZnO the wrong strongest line. They grow fast as a gap narrows, so any error in the gap shows in them, and a laser of 2.33 eV that is near the real gap, or above it, gives other strengths, by resonance."]}, "run_times": {"this_property": ["r²SCAN DFPT Γ-point phonons, permittivity and Born charges with their ground state (8 atoms, 5×5×5 k-mesh, further k-points of its own for the field's response): 19 s on 16 vCPUs (AMD EPYC).", "r²SCAN DFPT Raman tensors and χ⁽²⁾ with their ground state (8 atoms, 5×5×5 k-mesh, further k-points of its own for the field's response): 22 s on 16 vCPUs (Intel Xeon).", "Together these used 11 vCPU-minutes."]}}